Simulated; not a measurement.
{"material": "amorphous Y₅₁Si₃₂Zr₁₇ oxide", "family": "amorphous high-κ oxides", "design": {"base": "Y", "second": "Si", "second_percent": 32, "third": "Zr", "third_percent": 17, "fourth": null, "fourth_percent": 0, "nitrogen": 0}, "nominal_atomic_percent": {"O": 63.57, "Si": 11.66, "Y": 18.58, "Zr": 6.19}, "method": "One cell of this glass, which learned potentials quenched from the melt and DFT then relaxed. One cell's values scatter about the glass's. Springs kept the hot anions from pairing. So fast a quench leaves more disorder than a real glass has, and the composition may really crystallise or unmix. VASP then calculated the cells in r²SCAN+rVV10 at one k-point, without spin. A cell counts as relaxed if no force is over 0.15 eV/Å. A learned potential proposes how the ions follow a strain or a field, and directions in which it slides are pinned. That can leave one cell's modulus a fifth too high. The moduli are Voigt's averages, an upper bound. Neighbours are counted within 1.32 times the cation's usual distance to its three nearest anions, and their means are over the cations. The mean bond length averages each kind of bond's median. The formation energy is from the elements' crystals and molecules, whose runs had their own cutoff and k-meshes, with no correction. The electrons' responses are plain r²SCAN's. The spectrum is of independent electrons on a finer mesh, with the empty bands raised by HSE06's shift. Tauc's line is fitted where α is 30,000 to 200,000 per cm, and no gap is given where it ends well below the cells' lowest transitions. The index is at 633 nm, from ε∞ in a finite field, with that spectrum's dispersion.", "check_against_measurements": {"summary": "Against measurements on dense films and bulk glasses of oxides and oxynitrides, this method's mean error, and its root-mean-square error in a change, were: density 1% low and 5% (45 cases); Young's modulus 18% low and 21% (29 cases); index 1% high and 3% (34 cases); dielectric constant κ 3% low and 37% (76 cases); Tauc gap 13% low and 23% (31 cases, and 1 with no value). Over amorphous materials of all sorts, they were 1% high and 2% for 50 bond lengths, and 1% high and 13% for 53 coordination numbers. No formation energy or thermal conductivity was compared.", "properties": {"density": {"bar": "met", "least_change_taken_as_resolved": "12%"}, "Young's modulus": {"bar": "missed, with an error in a change of 21% (23% among films), against a bar of 11% and 64% for predicting no change", "least_change_taken_as_resolved": "26%"}, "refractive index": {"bar": "missed, with an error in a change of 4.1% among films, against a bar of 3.5% and 19% for predicting no change", "least_change_taken_as_resolved": "7%"}, "dielectric constant κ": {"bar": "missed, with an error in a change of 37% (45% among films), against a bar of 15% and 90% for predicting no change", "least_change_taken_as_resolved": "57%"}, "Tauc gap": {"bar": "missed, with an error in a change of 23%, against a bar of 9% and 39% for predicting no change", "least_change_taken_as_resolved": "26%"}, "mean bond length": {"bar": "missed, with an error in a change of 2.7% among films, against a bar of 2% and 22% for predicting no change", "least_change_taken_as_resolved": "4%"}, "mean coordination number": {"bar": "missed, with an error in a change of 13% (15% among films), against a bar of 10% and 69% for predicting no change", "least_change_taken_as_resolved": "17%"}}}, "atoms_in_the_cell": {"O": 61, "Si": 11, "Y": 18, "Zr": 6}, "density_g_per_cm3": 4.415, "youngs_modulus_gpa": 83.357, "mean_coordination": 5.629, "mean_bond_length_angstrom": 2.133, "formation_energy_ev_per_atom": -3.554, "bulk_modulus_gpa": 87.291, "shear_modulus_gpa": 31.084, "failures": [], "structure_from_the_learned_potential": {"cubic_cell_side_angstrom": 10.913, "positions_angstrom": {"O": [[4.517, 8.31, 4.051], [6.539, 9.388, 2.554], [9.284, 6.647, 9.991], [10.689, 4.884, 8.641], [1.311, 6.332, 5.209], [9.753, 9.91, 5.657], [7.508, 0.497, 0.341], [6.819, 6.345, 4.394], [8.248, 10.005, 7.882], [5.752, 7.811, 9.98], [2.697, 2.348, 1.364], [8.876, 1.298, 2.628], [0.55, 0.066, 9.315], [0.314, 0.584, 3.431], [8.076, 4.384, 3.0], [0.115, 8.069, 0.099], [6.248, 1.921, 2.152], [6.045, 5.848, 1.976], [2.873, 8.105, 6.729], [6.952, 4.982, 10.49], [1.8, 4.946, 10.155], [7.192, 9.413, 5.472], [2.095, 5.941, 7.733], [1.227, 8.824, 4.296], [5.941, 1.023, 8.81], [5.027, 0.825, 6.127], [2.793, 4.303, 3.35], [9.822, 1.855, 8.402], [1.04, 0.931, 6.957], [7.991, 1.015, 5.927], [7.487, 3.004, 8.447], [1.176, 2.637, 9.294], [10.883, 3.049, 2.868], [2.629, 1.775, 4.376], [2.287, 3.277, 6.646], [5.418, 4.242, 3.845], [2.73, 10.438, 5.638], [1.355, 6.738, 2.645], [4.595, 5.812, 8.801], [8.788, 7.304, 1.592], [2.01, 10.109, 1.665], [10.18, 3.616, 5.669], [2.43, 7.836, 9.734], [7.339, 3.632, 5.849], [8.183, 2.86, 0.634], [4.951, 3.453, 7.171], [3.84, 5.914, 5.649], [5.678, 7.709, 7.162], [4.383, 8.677, 1.461], [7.857, 5.985, 7.389], [10.867, 8.041, 7.824], [10.762, 1.098, 0.784], [4.253, 10.783, 3.208], [3.449, 6.03, 1.176], [9.989, 7.259, 4.122], [10.635, 4.093, 0.306], [4.403, 9.839, 8.204], [4.339, 10.894, 10.611], [3.324, 1.352, 8.592], [4.514, 3.834, 10.511], [8.472, 9.046, 10.5]], "Si": [[0.649, 7.316, 3.998], [7.685, 1.611, 1.531], [0.478, 4.054, 9.813], [9.409, 7.84, 0.201], [10.552, 1.535, 2.316], [6.681, 5.117, 3.309], [0.445, 1.407, 8.374], [4.503, 0.318, 9.032], [4.919, 9.326, 2.851], [8.325, 10.337, 6.247], [2.524, 6.564, 6.306]], "Y": [[4.883, 9.472, 5.95], [9.225, 0.171, 9.786], [0.793, 9.566, 6.502], [7.644, 7.768, 8.455], [1.255, 3.669, 4.822], [8.66, 5.011, 0.861], [6.399, 2.797, 10.222], [1.787, 4.362, 1.471], [3.273, 4.029, 8.521], [9.011, 4.147, 7.444], [2.046, 0.73, 0.106], [8.07, 8.101, 3.802], [5.943, 5.438, 6.427], [6.158, 9.57, 0.338], [8.734, 2.735, 4.461], [4.234, 2.417, 2.958], [4.038, 6.1, 3.358], [2.233, 8.037, 1.005]], "Zr": [[2.104, 10.665, 3.637], [5.152, 5.719, 10.868], [0.614, 6.883, 9.129], [4.115, 7.753, 8.544], [6.438, 2.114, 6.96], [3.082, 1.442, 6.391]]}}, "structure_relaxed_by_dft": {"cubic_cell_side_angstrom": 10.889, "positions_angstrom": {"O": [[4.484, 8.297, 4.036], [6.528, 9.38, 2.556], [9.268, 6.627, 9.972], [10.668, 4.877, 8.614], [1.309, 6.307, 5.198], [9.74, 9.883, 5.627], [7.483, 0.478, 0.35], [6.798, 6.333, 4.402], [8.242, 10.01, 7.863], [5.737, 7.773, 9.959], [2.656, 2.329, 1.36], [8.847, 1.284, 2.63], [0.542, 0.062, 9.253], [0.306, 0.571, 3.418], [8.062, 4.378, 2.994], [0.11, 8.061, 0.107], [6.228, 1.95, 2.126], [6.028, 5.846, 1.981], [2.866, 8.094, 6.704], [6.943, 4.961, 10.489], [1.792, 4.959, 10.136], [7.176, 9.388, 5.476], [2.105, 5.945, 7.734], [1.23, 8.79, 4.281], [5.937, 1.005, 8.798], [5.035, 0.811, 6.114], [2.799, 4.287, 3.339], [9.805, 1.884, 8.368], [1.041, 0.963, 6.906], [7.985, 1.019, 5.9], [7.47, 3.001, 8.442], [1.185, 2.634, 9.267], [10.842, 3.045, 2.853], [2.615, 1.774, 4.361], [2.287, 3.29, 6.634], [5.409, 4.221, 3.843], [2.738, 10.423, 5.632], [1.33, 6.694, 2.629], [4.612, 5.778, 8.765], [8.75, 7.305, 1.595], [2.008, 10.086, 1.662], [10.164, 3.595, 5.659], [2.422, 7.825, 9.72], [7.32, 3.626, 5.841], [8.192, 2.832, 0.613], [4.927, 3.413, 7.158], [3.832, 5.889, 5.64], [5.668, 7.687, 7.146], [4.38, 8.657, 1.451], [7.838, 5.973, 7.384], [10.836, 8.029, 7.803], [10.725, 1.081, 0.769], [4.245, 10.775, 3.194], [3.443, 6.023, 1.181], [9.956, 7.205, 4.134], [10.612, 4.078, 0.306], [4.401, 9.796, 8.201], [4.328, 10.873, 10.604], [3.308, 1.329, 8.571], [4.489, 3.834, 10.51], [8.45, 9.031, 10.454]], "Si": [[0.64, 7.285, 3.987], [7.668, 1.604, 1.526], [0.479, 4.046, 9.787], [9.378, 7.83, 0.203], [10.52, 1.526, 2.303], [6.666, 5.11, 3.311], [0.45, 1.418, 8.329], [4.494, 0.304, 9.02], [4.908, 9.316, 2.842], [8.317, 10.321, 6.226], [2.516, 6.546, 6.292]], "Y": [[4.873, 9.442, 5.937], [9.19, 0.202, 9.757], [0.796, 9.556, 6.493], [7.629, 7.769, 8.414], [1.252, 3.654, 4.808], [8.656, 4.987, 0.872], [6.366, 2.79, 10.215], [1.776, 4.372, 1.47], [3.263, 4.021, 8.515], [8.993, 4.138, 7.422], [2.041, 0.719, 0.091], [8.059, 8.091, 3.808], [5.927, 5.418, 6.433], [6.151, 9.537, 0.336], [8.716, 2.735, 4.446], [4.214, 2.421, 2.936], [4.035, 6.087, 3.359], [2.23, 8.015, 1.008]], "Zr": [[2.103, 10.639, 3.625], [5.154, 5.726, 10.852], [0.595, 6.874, 9.128], [4.095, 7.713, 8.519], [6.439, 2.098, 6.952], [3.097, 1.456, 6.37]]}}, "run_times": ["melt and quench on the learned potential PET-MAD-S 1.6 (with VASP's single points, to correct its pressure), 6 runs (96 to 99 atoms): 7,235 to 7,735 s each on 4 vCPUs (AMD EPYC).", "r²SCAN+rVV10 relaxation in VASP, 6 runs (96 to 99 atoms): 354 to 882 s each on 16 vCPUs (AMD EPYC).", "r²SCAN response to a field in VASP, 4 runs (96 to 99 atoms): 2,449 to 5,791 s each on 16 vCPUs (AMD EPYC, Intel Xeon).", "r²SCAN+rVV10 force constants in VASP, 4 runs (96 to 99 atoms): 599 to 999 s each on 16 vCPUs (AMD EPYC).", "r²SCAN+rVV10 elastic constants in VASP, 6 runs (96 to 99 atoms): 844 to 7,795 s each on 16 vCPUs (AMD EPYC, Intel Xeon).", "HSE06 levels in VASP, 4 runs (96 to 99 atoms): 170 to 378 s each on 16 vCPUs (AMD EPYC, Intel Xeon).", "r²SCAN optical spectrum in VASP, 4 runs (96 to 99 atoms): 897 to 1,005 s each on 16 vCPUs (AMD EPYC)."]}